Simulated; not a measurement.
{"formula": "Cs3PaPu2Te6", "space_group": "C2/m", "property": "orbital make-up of the electronic states", "method": {"name": "r²SCAN+rVV10, with Löwdin's projections of the states", "program": "our DFT code", "known_error": "In our tests on 61 crystals, our DFT code and VASP agreed within 0.05 eV on a centre and 1 point on a share nine times in ten, but another choice of orbitals often changes a share by 10 to 60% of itself, and typically moves a centre by 0.1 eV, or by 0.3 for an early metal's d and 0.7 for a metal's p."}, "notes": ["Our DFT code projects the states on free atoms' orbitals, made orthogonal by Löwdin's method, and our own script averages over energy, so counts and shares are approximate.", "A shell's centre is the mean energy of the middle 80% of its filled states, over all its element's atoms, and its marks are the means around their 10% and 90% points. Its count includes its share of the bonds, so a formally empty shell has one too.", "Energies are from the Fermi level, and states are counted down to −12 eV, or −17 for Cs 5p, Pa 6d, Pu 6d, Te 5s and Te 5p. A shell may have gaps between its marks, so its centre is a mean and needn't be a level. Weight in a distant band can pull a mark far out, and the centre too.", "In reality the 5f states of Pa and Pu are much changed by spin–orbit coupling and by correlation, which are left out, so their figures are only a rough guide.", "Densities of states are of both spins, and are converged to about 5%, except beside narrow peaks and in dips. Those at the Fermi level are averaged over about 0.1 eV, so beside a steep edge they take in its tail.", "The empty d shell of Cs isn't projected on, though those of Ca, Sr and Ba are. So the other atoms' figures take in part of that weight, and can read up to about a fifth higher than they would beside one of those three.", "The rest of the states lies in shells that aren't named, such as most elements' outer s, or in no orbital, as between the atoms. Most metals' empty p shells aren't projected on, so their neighbours' counts and shares take in part of that weight.", "The d shells of Pa and Pu are wide enough to take in part of the neighbours' states, so their weight in the filled states and at the Fermi level can be too high.", "These states are calculated without spin–orbit coupling, which would split Cs 5p and Te 5p.", "The remaining notes are on the crystal's structure and ground state.", "Few compounds of Pa have been made, so a missing competing phase is likelier than usual.", "A partly filled 5f shell has several states in r²SCAN, and a calculation can end in one that is up to 0.1 eV per atom above the lowest, with another gap and another ranking of the magnetic orders. In our tests, r²SCAN's volumes for metals with moments on uranium, plutonium or americium ran from 6% too small to 15% too large.", "r²SCAN+rVV10 can give a metal moments that are too large, or that the real one lacks, and can choose the wrong order."], "caution": "The crystal's structure or ground state is in some doubt; see the notes after the results.", "structure": {"cell": {"a": 7.997, "b": 13.879, "c": 9.239, "beta": 106.85}, "sites": [["Cs", "2a", 0, 0, 0], ["Cs", "4g", 0, 0.3304, 0], ["Pa", "2d", 0, 0.5, 0.5], ["Pu", "4h", 0, 0.1667, 0.5], ["Te", "4i", 0.2397, 0, 0.6952], ["Te", "8j", 0.2272, 0.3374, 0.6942]], "relaxed_in": "r²SCAN+rVV10", "starting_structure": "a calculated one from the Alexandria database"}, "values": {"filled_shells": {"Cs 5p": {"electrons_per_atom": 6.0, "centre_eV": -9.97, "lower_mark_eV": -10.4, "upper_mark_eV": -9.8}, "Pa 6d": {"electrons_per_atom": 2.4, "centre_eV": null, "lower_mark_eV": null, "upper_mark_eV": -2.3}, "Pa 5f": {"electrons_per_atom": 1.8, "centre_eV": -1.11, "lower_mark_eV": -2.7, "upper_mark_eV": -0.4}, "Pu 6d": {"electrons_per_atom": 1.9, "centre_eV": null, "lower_mark_eV": null, "upper_mark_eV": -2.3}, "Pu 5f": {"electrons_per_atom": 5.5, "centre_eV": -0.89, "lower_mark_eV": -1.8, "upper_mark_eV": -0.3}, "Te 5s": {"electrons_per_atom": 1.7, "centre_eV": -11.39, "lower_mark_eV": -11.7, "upper_mark_eV": -10.3}, "Te 5p": {"electrons_per_atom": 4.6, "centre_eV": -2.88, "lower_mark_eV": -4.0, "upper_mark_eV": -2.1}}, "states_at_the_fermi_level_per_eV_per_atom": 0.89, "mean_states_per_eV_per_atom_in_ranges_from_the_fermi_level": {"−1.5 to 0 eV": 0.66, "−0.3 to 0 eV": 0.27, "0 to 0.3 eV": 0.33, "0 to 1.5 eV": 1.1}, "shares_at_the_fermi_level_percent": {"Pu 5f": 93, "Pa 5f": 3, "Pu 6d": 1, "Te 5p": 1, "Pa 6d": 1, "the rest": 1}, "states_at_the_fermi_level_per_eV_per_atom_of_its_element": {"Pa 6d": 0.059, "Pa 5f": 0.31, "Pu 6d": 0.068, "Pu 5f": 4.97, "Te 5s": 0.001, "Te 5p": 0.021}}, "ground_state": {"method": "r²SCAN+rVV10", "program": "our DFT code", "energy_above_hull_meV_per_atom": 0, "magnetic_order": "ferromagnetic", "kind_of_order_is_decided_in_this_method": false}, "notes_on_the_results": {"notes": ["Part of Pa 6d lies far down, among the s bands, which pull its lower mark down to −11.0 eV, and can pull its centre too, which comes out at −4.03 eV, so neither is given as a value.", "Part of Pu 6d lies far down, among the s bands, which pull its lower mark down to −11.4 eV, and can pull its centre too, which comes out at −4.32 eV, so neither is given as a value.", "Within 1.5 eV of the Fermi level the density of states, per eV and atom and averaged over about 0.1 eV, is highest (2.66) at +1.20 eV. It stays above half of that from +1.02 to +1.38 eV. Unaveraged, it is under 0.002, as in a gap or a very light band, from about −0.93 to −0.58 eV.", "The remaining notes are on the crystal's structure and ground state.", "The ground state's moments on protactinium and plutonium are the spins alone, without the orbital moments that spin–orbit coupling brings. The real moments on protactinium and plutonium, and their order, may be quite different, and in many such metals they vanish.", "The magnetic order is undecided, since the states that were compared may fill their orbitals differently.", "The ground state's Fermi level lies less than 0.1 eV above a gap of about 0.4 eV, with 1 electron between them for every 12 atoms. DFT can miss strong correlation in the 5f bands of protactinium and plutonium, so the real states at the Fermi level may be quite different."]}, "run_times": {"this_property": ["Our DFT code, r²SCAN+rVV10 single point with density of states (12 atoms, 144 k-points, 800-point k-mesh for the density of states, spin-polarised): 7.2 min on 16 vCPUs (Intel Xeon)."]}}